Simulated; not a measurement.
{"formula": "KCu2IBrCl", "space_group": "P2_1/m", "property": "electric field gradients and quadrupole couplings", "method": {"name": "r²SCAN+rVV10", "program": "dft", "known_error": "In our tests on 74 crystals, 83 quadrupole couplings of various elements lay typically 10% from the measured ones, and within 25% four times in five, though small ones can be far off."}, "notes": ["The gradients are for atoms at rest. Vzz is the tensor's principal value of largest size. A coupling is the size of eQVzz/h, for the isotope's tabulated quadrupole moment Q (Stone, IAEA, INDC(NDS)-0833, 2021).", "Spin–orbit coupling is left out, which can move the gradients at and beside I. In our tests it moved some heavy elements' by next to nothing, and Bi's in Bi₂Se₃ by over half.", "The remaining notes are on the crystal's structure and ground state.", "r²SCAN binds monovalent Cu in halides too weakly against divalent Cu and the metal, by 0.3 to 0.5 eV for each Cu atom in our tests against measurement. So it makes the real CuCl, CuBr and CuI unstable, and halides with less Cu too stable.", "r²SCAN+rVV10 puts Cu's and Ag's filled d levels too high, so such a compound's gap is typically 1 to 2 eV too narrow, and can close."], "structure": {"cell": {"a": 7.273, "b": 5.25, "c": 8.65, "beta": 110.85}, "sites": [["K", "2e", 0.149, 0.25, 0.369], ["Cu", "4f", 0.3907, 0.5012, 0.8495], ["I", "2e", 0.7297, 0.25, 0.9351], ["Br", "2e", 0.6086, 0.25, 0.3943], ["Cl", "2e", 0.1066, 0.25, 0.7175]], "relaxed_in": "r²SCAN+rVV10", "starting_structure": "a calculated one from the Open Quantum Materials Database"}, "values": {"sites": {"K": {"Vzz_1e21_V_per_m2": 0.69, "asymmetry": 0.29, "isotope": "39K", "quadrupole_coupling_size_MHz": 1.01, "highest_NQR_line_MHz": 0.511}, "Cu": {"Vzz_1e21_V_per_m2": 2.25, "asymmetry": 0.47, "Vzz_axis": "at 85° to its shortest bond (to Cl)", "isotope": "63Cu", "quadrupole_coupling_size_MHz": 12.0, "highest_NQR_line_MHz": 6.2}, "I": {"Vzz_1e21_V_per_m2": 32.7, "asymmetry": 0.24, "isotope": "127I", "quadrupole_coupling_size_MHz": 544, "highest_NQR_line_MHz": 161}, "Br": {"Vzz_1e21_V_per_m2": 20.3, "asymmetry": 0.5, "isotope": "79Br", "quadrupole_coupling_size_MHz": 151, "highest_NQR_line_MHz": 78.6}, "Cl": {"Vzz_1e21_V_per_m2": 8.34, "asymmetry": 0.8, "isotope": "35Cl", "quadrupole_coupling_size_MHz": 16.5, "highest_NQR_line_MHz": 9.06}}}, "ground_state": {"method": "r²SCAN+rVV10", "program": "dft", "energy_above_hull_meV_per_atom": 8, "magnetic_order": "none"}, "notes_on_the_results": {"notes": ["By Löwdin's projections, Cu's d orbitals hold 9.88 electrons, and dxy + dx²−y² − (dxz + dyz)/2 − dz² is +0.01, with z along the axis of Vzz. These counts move charge from anions to cations, so they compare only between sites with like neighbours, and to about 0.03 electron. A positive imbalance makes Vzz more positive, but uneven p orbitals, which aren't counted, often outweigh it."]}, "run_times": {"this_property": ["r²SCAN+rVV10 single point with electric field gradients (12 atoms, 120 k-points): 20 s on 16 vCPUs (Intel Xeon).", "r²SCAN+rVV10 single point (12 atoms, 120 k-points): 22 s on 16 vCPUs (Intel Xeon).", "Together these used 11 vCPU-minutes."]}}